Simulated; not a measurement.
{"formula": "PtRh3Se8", "space_group": "C2/m", "property": "optical response and colour of a metal", "method": {"name": "r²SCAN+rVV10", "program": "dft", "known_error": "In our tests on 21 metals, its reflectance near 633 nm missed the measured one by 4 percentage points in the median, but by 19 to 28 in copper, TiN and AuAl₂, and in an earlier test by 38 in VN."}, "notes": ["The spectrum is that of independent particles, without local fields or spin–orbit coupling. The free electrons' damping isn't calculated, but taken as 0.1 eV. The transitions between bands are smeared by 0.1 eV, and their lifetimes, which would smooth peaks and dips, are left out.", "A reflectance is a flat surface's at normal incidence, and the colour is that of its mirror reflection in daylight. They and ε are means over polarisations. The film is free-standing and has that mean ε, and the sunlight is AM1.5G. The sphere is far smaller than the wavelength, and a value for a range is a mean over photon energy. The dip is the lowest clear local minimum from 390 to 750 nm, and its place is only rough.", "Local fields would change ε most for light polarised perpendicular to its layers.", "The lowest plasmon is taken as the first energy at which ε₁ rises through zero with an ε₂ under 2, or under 5 if that zero is sharp. The strongest peak of energy loss can lie far higher. Over 8 eV ε₁ often grazes zero, so the plasmon can be many eV wide, and another zero could have counted. Its energy hasn't been tested against measurement."], "structure": {"cell": {"a": 10.055, "b": 7.341, "c": 8.148, "beta": 128.42}, "sites": [["Pt", "2a", 0, 0, 0], ["Rh", "2b", 0, 0.5, 0], ["Rh", "4f", 0.25, 0.25, 0.5], ["Se", "4i", 0.039, 0, 0.3345], ["Se", "4i", 0.4628, 0, 0.6689], ["Se", "8j", 0.214, 0.2524, 0.1709]], "relaxed_in": "r²SCAN+rVV10", "starting_structure": "a calculated one from the Alexandria database"}, "values": {"unscreened_plasma_energy_of_free_electrons_eV": 4.05, "least_unscreened_plasma_energy_over_polarisations_eV": 3.35, "polarisation_of_plasmon_and_onset": "in the direction in which the crystal conducts best", "lowest_plasmon_eV": 21.54, "interband_onset_eV": null, "reflectance_percent": {"450 nm": 52, "550 nm": 49, "633 nm": 46, "650 nm": 46}, "permittivity_at_633_nm": {"ε1": 5.7, "ε2": 16}, "dip_in_reflectance": {"wavelength_nm": 740, "reflectance_percent": 45}, "interband_ε2": {"0.5 eV": 27, "0.75 eV": 33, "1 eV": 36, "1.25 eV": 17, "1.5 eV": 15, "2 eV": 16, "3 eV": 15, "5 eV": 7.1}, "colour_CIELAB": {"L*": 75, "a*": -1, "b*": -4, "C*": 4}, "sunlight_absorbed_by_an_opaque_piece_percent": 46, "daylight_through_a_10_nm_film_percent": 25, "width_of_hyperbolic_range_eV": 0.0, "absorption_of_a_small_sphere_in_water_um2_per_um3": {"400 to 700 nm": 14, "700 to 1350 nm": 6.9}, "mean_interband_ε2_from_800_to_2500_nm": 26}, "ground_state": {"method": "r²SCAN+rVV10", "program": "dft", "energy_above_hull_meV_per_atom": 47, "magnetic_order": "none"}, "notes_on_the_results": {"notes": ["The free electrons' plasma energy is 4.05 eV (4.4 along b, 4.3 at 56° from c and 3.3 at 18° from a). The plasmon is given for light polarised in the direction in which the crystal conducts best. That polarisation's ε₁ first rises through zero at 1.62 eV, but with an ε₂ of 16 that is too damped to count as a plasmon. The lowest zero that is sharp, or has little loss, is the plasmon at 21.54 eV.", "Up to 8 eV, the mean ε₂ of the transitions between bands has local peaks of 36 at 0.9 eV and 19 at 2.5 eV. For light polarised in the direction in which the crystal conducts best, the ε₂ of the transitions between bands is already over 1 at 0.3 eV, the lowest energy that is looked at, so no onset is given. A clear window, in which it stays under 1 just above the plasmon, is looked for only where the plasmon lies under 5 eV.", "At 633 nm, depending on the polarisation, the reflectance runs from 44 to 48%, a contrast of 4 points.", "The absorption of a small sphere of it in water has no strong, clear peak between 0.5 and 5 eV, but rises to 79 μm² per μm³ by 5 eV. The sphere's plasmon needs ε₁ near −3.5 and a small ε₂.", "From 5.76 eV to 6.98 eV, ε₁ is negative for one polarisation and positive for another, and that is the widest of several such stretches. But to count as hyperbolic it has to be larger in size than ε₂ in both, and no such range is 0.05 eV wide. Within that stretch it comes nearest at 6.68 eV, where ε is −0.77 + 3.4i at 5° from a and 0.73 + 3.1i along b."]}, "run_times": {"this_property": ["r²SCAN+rVV10 single point with independent-particle optics (12 atoms, 252 k-points, 188 bands, k·p interpolation between the k-points): 90 s on 16 vCPUs (AMD EPYC)."]}}